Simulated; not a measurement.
{"formula": "CuCl", "space_group": "F-43m", "property": "the elastic constants, and the bulk, shear and Young's moduli", "method": {"name": "small strains, starting from the crystal as relaxed in BLYP", "program": "our DFT code", "run_in": "BLYP", "as_run": ["Our DFT code strained the relaxed crystal, in BLYP."], "in_general": "The cell is strained slightly along each independent direction, its atoms are relaxed, and the elastic constants are read from the stresses, in the ground state's own method and magnetic order. The moduli are Hill's means for a dense polycrystal at 0 K. They say how a perfect crystal gives at first, and nothing of when it yields or breaks. Our DFT code, VASP or ABINIT gives the forces and stresses, and our own scripts fit the constants to them. Outside our DFT code they also relax the atoms, and they correct VASP's stress for its cutoff."}, "notes": ["Our DFT code strained the relaxed crystal, in BLYP."], "structure": {"cell": {"a": 5.561}, "sites": [["Cu", "4a", 0, 0, 0], ["Cl", "4c", 0.25, 0.25, 0.25]], "relaxed_in": "BLYP", "starting_structure": "a measured one from the Crystallography Open Database"}, "values": {"bulk_modulus_in_GPa": 40, "shear_modulus_in_GPa": 12, "Young's_modulus_in_GPa": 33}, "notes_on_the_results": {"notes": ["Elastic constants in GPa (atoms relaxed under strains of about 1%): C₁₁ = 48.7, C₁₂ = 35.3, C₄₄ = 17.8.", "A polycrystal, by Hill's mean: bulk modulus 39.8 GPa, shear modulus 12.0 GPa, Young's modulus 32.7 GPa, Poisson's ratio 0.36."]}, "run_times": {"this_calculation": ["Our DFT code, BLYP relaxation in a fixed cell for the elastic constants, 2 runs (2 atoms, 21×21×21 k-mesh, 3 steps): 14 to 18 s each on 16 vCPUs (Intel Xeon)."]}}